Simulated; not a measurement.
{"formula": "Ti3PSe3", "space_group": "I4_132", "property": "electric field gradients and quadrupole couplings", "method": {"name": "r²SCAN", "program": "dft", "known_error": "In our tests on 74 crystals, 83 quadrupole couplings of various elements lay typically 10% from the measured ones, and within 25% four times in five, though small ones can be far off."}, "notes": ["The gradients are for atoms at rest. Vzz is the tensor's principal value of largest size. A coupling is the size of eQVzz/h, for the isotope's tabulated quadrupole moment Q (Stone, IAEA, INDC(NDS)-0833, 2021)."], "caution": "Some of these results are doubtful; see the notes after them.", "structure": {"cell": {"a": 10.186}, "sites": [["Ti", "24g", 0.125, 0.1128, 0.3628], ["P", "8a", 0.125, 0.125, 0.125], ["Se", "24h", 0.125, 0.3766, 0.8734]], "relaxed_in": "r²SCAN", "starting_structure": "a calculated one from the Alexandria database"}, "values": {"sites": {"Ti": {"Vzz_1e21_V_per_m2": -1.08, "asymmetry": 0.77, "Vzz_axis": "towards a neighbouring Se", "isotope": "49Ti", "quadrupole_coupling_size_MHz": 6.47, "highest_NQR_line_MHz": 1.3}, "P": {"Vzz_1e21_V_per_m2": 0.03}, "Se": {"Vzz_1e21_V_per_m2": 8.61, "asymmetry": 0.17}}}, "ground_state": {"method": "r²SCAN", "program": "dft", "energy_above_hull_meV_per_atom": 19, "magnetic_order": "none"}, "notes_on_the_results": {"notes": ["At P and Se, a coarser mesh of k-points may change the gradient by up to a quarter, or by 0.04 × 10²¹ V/m² where it is small.", "At P the asymmetry comes out as 0.00. Only Vzz is given as a value, and it shows only that the gradient is near zero, since in a metal so small a one may be mostly the k-mesh's noise."]}, "run_times": {"this_property": ["r²SCAN single point with electric field gradients (28 atoms, 6×6×6 k-mesh): 24 s on 16 vCPUs (Intel Xeon).", "r²SCAN single point with electric field gradients (28 atoms, 5×5×5 k-mesh): 67 s on 4 vCPUs (Intel Xeon).", "Together these used 11 vCPU-minutes."]}}